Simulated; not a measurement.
{"formula": "C12H13NO6", "space_group": "P-1", "property": "spin–orbit splittings at the band edges", "method": {"name": "r²SCAN with spin–orbit coupling", "program": "dft", "known_error": "In our tests on 11 semiconductors with no atom heavier than tellurium, r²SCAN's split-off energies were typically 5% under the measured ones (in Carrier and Wei, arXiv:cond-mat/0403409), while its gaps are usually too narrow, and its spin splittings have had only one test against measurement (Sakano et al., arXiv:1205.3005)."}, "notes": ["The bands, and so the gap, were made self-consistent with spin–orbit coupling, with no atom moved.", "The crystal has an inversion, which with time reversal keeps every level twofold, so no band's spins are split.", "Coordinates of k are in the reciprocal axes of the conventional cell.", "The remaining notes are on the crystal's structure and ground state.", "In a crystal of molecules, the gap in r²SCAN+rVV10 was typically 35 to 45% narrower than by G₀W₀ in our tests."], "values": {"r²SCAN_gap_without_the_coupling_eV": 2.84, "r²SCAN_gap_with_the_coupling_eV": 2.84, "valence_top_at": "zone-boundary point k = (0, 0, 0.5)", "conduction_bottom_at": "near k = (−0.46, 0.42, 0.42)", "valence_spin_splitting_meV": 0, "valence_spin_splitting_coefficient_α_eV_Å": 0, "conduction_spin_splitting_meV": 0, "conduction_spin_splitting_coefficient_α_eV_Å": 0}, "structure": {"cell": {"a": 6.537, "b": 8.942, "c": 10.817, "alpha": 93.1, "beta": 108.5, "gamma": 107.26}, "sites": [["C", "2i", 0.0398, 0.3009, 0.2941], ["C", "2i", 0.0608, 0.8232, 0.1295], ["C", "2i", 0.1871, 0.7297, 0.0797], ["C", "2i", 0.2043, 0.9083, 0.2702], ["C", "2i", 0.2541, 0.4211, 0.2981], ["C", "2i", 0.3334, 0.364, 0.6908], ["C", "2i", 0.3473, 0.563, 0.3871], ["C", "2i", 0.3618, 0.3864, 0.213], ["C", "2i", 0.421, 0.833, 0.0918], ["C", "2i", 0.4297, 0.5052, 0.7807], ["C", "2i", 0.4405, 0.0059, 0.2811], ["C", "2i", 0.4446, 0.3296, 0.6082], ["H", "2i", 0.0277, 0.9105, 0.0657], ["H", "2i", 0.1043, 0.2566, 0.8749], ["H", "2i", 0.0963, 0.6734, 0.9769], ["H", "2i", 0.1285, 0.9859, 0.3072], ["H", "2i", 0.1889, 0.7479, 0.6275], ["H", "2i", 0.1696, 0.2809, 0.683], ["H", "2i", 0.2079, 0.6354, 0.1385], ["H", "2i", 0.2234, 0.8217, 0.3375], ["H", "2i", 0.2632, 0.5857, 0.4541], ["H", "2i", 0.2855, 0.2754, 0.1446], ["H", "2i", 0.3112, 0.964, 0.8014], ["H", "2i", 0.3988, 0.6352, 0.917], ["H", "2i", 0.4311, 0.1771, 0.4693], ["O", "2i", 0.0448, 0.6618, 0.6176], ["O", "2i", 0.0508, 0.8242, 0.7852], ["O", "2i", 0.3143, 0.5314, 0.8582], ["O", "2i", 0.3416, 0.1899, 0.5249], ["O", "2i", 0.4417, 0.8754, 0.633], ["O", "2i", 0.4762, 0.1897, 0.9806], ["N", "2i", 0.4721, 0.0374, 0.8082]], "relaxed_in": "r²SCAN+rVV10", "starting_structure": "a measured one from the Crystallography Open Database"}, "ground_state": {"method": "r²SCAN+rVV10", "program": "dft", "energy_above_hull_meV_per_atom": 159, "magnetic_order": "none"}, "notes_on_the_results": {"notes": ["Without the coupling, neither edge is a threefold level that lies clear of the other bands, so no split-off energy is given."]}, "run_times": {"this_property": ["r²SCAN single point, 2 runs (64 atoms): 12 s (18 k-points) and 17 s (72 k-points) on 16 vCPUs (Intel Xeon).", "r²SCAN single point with band energies, 3 runs (64 atoms, 18 k-points): from 25 s (bands at 30 k-points) to 71 s (bands at 97 k-points) on 16 vCPUs (Intel Xeon), summing to 2.4 min.", "r²SCAN+SOC single point with band energies (64 atoms, 18 k-points, with a search for the band edges over many further k-points): 19 s on 16 vCPUs (AMD EPYC).", "Together these used 51 vCPU-minutes."]}}